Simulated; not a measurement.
{"formula": "Ba3V0.7Nb1.3O8", "space_group": "R-3m", "property": "random alloy", "of": {"alloy": "Ba3(V1-xNbx)2O8", "x": 0.65}, "method": {"name": "r²SCAN on a special quasirandom cell of 130 atoms, at 0 K and without the entropy of mixing; the gap is HSE06's without spin–orbit coupling, self-consistent on one k-point, plus what a dense mesh adds in the end members, and with degenerate band edges averaged", "program": "The DFT code, and icet 4.0 for the arrangement"}, "notes": ["In our tests two codes' mixing energies differed by up to 1.3 meV per atom, which here would be 0.04 eV in the interaction parameter.", "The distances are means over each shared site's 4 nearest atoms.", "The formation energy is relative to bcc Ba, bcc Nb, bcc V and O₂ molecules.", "Our list of phases has no other structure of this formula, so none was compared.", "Coordinates of k are in the reciprocal axes of the conventional cell."], "values": {"band_gap_eV": 5.56, "band_gap_with_spin_orbit_eV": 5.56, "gap_type": null, "bowing_at_this_x_eV": null, "end_members_gaps_in_this_structure_eV": {"Ba3V2O8": 5.38, "Ba3Nb2O8": 6.14}, "mixing_energy_meV_per_atom": 2.6, "interaction_parameter_eV_per_shared_site": 0.075, "formation_energy_eV_per_atom": -3.153, "density_g_per_cm3": 5.27, "volume_Å3_per_atom": 16.87, "volume_above_vegards_law_percent": -0.1, "mean_nearest_neighbour_distances_Å": {"V–O": 1.71, "Nb–O": 1.85}}, "structure": {"cell": {"a": 5.969, "c": 21.319}, "sites": [["Ba", "3a", 0, 0, 0], ["Ba", "6c", 0, 0, 0.2016], [{"V": 0.35, "Nb": 0.65}, "6c", 0, 0, 0.4061], ["O", "6c", 0, 0, 0.3227], ["O", "18h", 0.1641, 0.8359, 0.5656]], "relaxed_in": "r²SCAN", "starting_structure": "one between the relaxed Ba3V2O8 and Ba3Nb2O8, both begun in the structure of Ba3V2O8, which is a measured one from the Crystallography Open Database"}, "ground_state": {"method": "r²SCAN", "program": "dft", "energy_above_hull_meV_per_atom": 18}, "notes_on_the_results": {"notes": ["The valence top has only 42% of its weight at zone-boundary point k = (0, 0.5, 1) and the conduction bottom has only 34% of its weight at zone-boundary point k = (0.5, 0, 0.5), unlike an end member's, so the gap counts as neither direct nor indirect. It may be narrower in a larger cell.", "The bowing has no value, since a band edge is unlike the end members'. Taken as they stand, the gaps would give 2.43 eV.", "That figure is of the gap from zone-boundary point k = (0, 0.5, 1) to zone-boundary point k = (0.5, 0, 0.5), which is 5.49 eV in Ba3V2O8 and 6.46 in Ba3Nb2O8.", "By a learned potential, Ba3Nb2O8 would distort in this structure and gain 2 meV per atom. Its energy and volume leave that out, while the alloy's cell was free to distort, so the mixing energy may be too low, and the departure from Vegard's law may be the distortion's.", "Among measured and predicted phases the hull is of Ba5Nb4O15 (P-3m1), Ba3V2O8 (R-3m) and Ba4Nb2O9 (P6_3/m), and lies 15 meV per atom below the end members in this structure, from which the mixing energy is taken.", "The structure is the supercell's average, in Ba3V2O8's symmetry, and the atoms lie up to 0.34 Å from its sites. A learned potential took the relaxation's first steps, and DFT finished it."], "on_the_method": {"known_error": "In our tests on 35 oxides of early transition metals to which it gave over 4 eV, HSE06's gap was always wider than the measured one, mostly an edge of absorption, by 1.0 eV on average."}}, "run_times": {"this_property": ["r²SCAN single point, 7 runs (13 atoms): from 4 s (196 k-points) to 12 s (80 k-points) on 4 vCPUs, summing to 69 s.", "r²SCAN relaxation, 3 runs (13 atoms): from 11 s to 17 s (both of those: 50 k-points, 6 steps) on 4 vCPUs, summing to 40 s.", "r²SCAN relaxation (130 atoms, 2×2×2 k-mesh, 6 steps): 2.5 min on 16 vCPUs (AMD EPYC).", "r²SCAN single point with band energies, 7 runs (13 atoms): from 5 s (10 k-points, bands at 5 k-points) to 27 s (4×4×4 k-mesh, bands at 49 k-points) on 4 vCPUs, summing to 95 s.", "r²SCAN single point with band energies (130 atoms, 1 k-point, bands at 11 k-points): 1.7 min on 16 vCPUs (AMD EPYC).", "The learned potential PET-MAD, first guess at the structure, which DFT may not use (13 atoms): 16 s on 4 vCPUs (AMD EPYC).", "The learned potential PET-MAD, relaxations of the shaken end members, with the choice of their supercell (130 atoms): 2.7 min on 4 vCPUs (Intel Xeon).", "HSE06 single point with band energies, 4 runs (13 atoms, bands at 5 k-points): from 15 s (25 k-points) to 32 s (10 k-points) on 16 vCPUs (AMD EPYC), summing to 99 s.", "icet and the learned potential PET-MAD, search for a special quasirandom structure, and its relaxation to start DFT from (130 atoms): 2.4 min on 4 vCPUs (Intel Xeon).", "r²SCAN+SOC single point with band energies, 2 runs (13 atoms, 10 k-points, bands at 5 k-points): 14 to 15 s each on 4 vCPUs (AMD EPYC).", "HSE06 single point with unfolded bands (130 atoms, 1 k-point, bands at 5 k-points): 38 min on 32 vCPUs (AMD EPYC).", "Together these used 23 vCPU-hours.", "Its runs, timed or not, include those on its pure end members."]}}